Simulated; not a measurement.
{"formula": "La3Co2Ga4", "space_group": "C2/m", "property": "Bader charges", "method": {"name": "r²SCAN, with Bader's analysis of the density", "program": "our DFT code", "known_error": "In our tests on over 100 crystals, our DFT code's and VASP's mean charges of an element differed by 0.01 e in the median, and by about 0.3 e at most, in perchlorates, where our DFT code's match a calculation with all the electrons."}, "notes": ["Sites are numbered by element in the order of the structure's list, and are given only where an element's atoms differ by 0.05 e or more.", "A Bader charge is not an oxidation state: in a salt it's usually smaller, and in an alloy it also counts how the atoms share the space.", "Our own script averages the atoms' charges, and gives any maximum of the density on a bond between two like atoms of a non-metal or metalloid to those atoms.", "Electrons between the atoms, as in an electride, count as an atom's unless the density has a maximum there.", "The remaining notes are on the crystal's structure and ground state.", "r²SCAN puts the magnetic metals Cr, Fe and Co too low in energy beside many of their compounds, so one that has been made can seem unstable, most of all where that element is among its competing phases.", "r²SCAN can give a metal moments that are too large, or that the real one lacks, and can choose the wrong order."], "caution": "The crystal's structure or ground state is in some doubt; see the notes after the results.", "values": {"mean_charges_e": {"La": 1.3, "Co": -0.52, "Ga": -0.72}, "charges_of_unlike_sites_e": {"La1": 1.26, "La2": 1.32, "Ga1": -0.55, "Ga2": -0.88}, "mean_basin_volumes_Å3": {"La": 23.5, "Co": 17.1, "Ga": 22.7}}, "structure": {"cell": {"a": 10.494, "b": 4.52, "c": 8.365, "beta": 99.58}, "sites": [["La", "2a", 0, 0, 0], ["La", "4i", 0.3883, 0, 0.3024], ["Co", "4i", 0.3077, 0, 0.6294], ["Ga", "4i", 0.1108, 0, 0.4167], ["Ga", "4i", 0.2831, 0, 0.912]], "relaxed_in": "r²SCAN", "starting_structure": "a calculated one from the Alexandria database"}, "ground_state": {"method": "r²SCAN", "program": "our DFT code", "energy_above_hull_meV_per_atom": 97, "magnetic_order": "antiferromagnetic"}, "notes_on_the_results": {"notes": ["The remaining notes are on the crystal's structure and ground state.", "In its magnetic order, a distortion shifts atoms by up to 0.04 Å, which is averaged out in the structure that is given."]}, "run_times": {"this_property": ["Our DFT code, r²SCAN single point with Bader charges (18 atoms, 240 k-points, spin-polarised): 4.7 min on 16 vCPUs (AMD EPYC)."]}}